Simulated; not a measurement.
{"formula": "NiIn2Se4", "space_group": "P1", "property": "refractive index and optical absorption", "method": {"name": "r²SCAN+rVV10 by independent particles, moved to HSE06's gap, without excitons, local fields, phonons or spin–orbit coupling", "program": "dft", "known_error": "We have no test on magnets, and in our tests on 54 other crystals with direct gaps over 1.2 eV, it missed the refractive index measured below the gap by 3% on average."}, "notes": ["Spin–orbit coupling, which is left out, may change the gap and this spectrum.", "HSE06 can open a false gap in a magnetic chalcogenide, pnictide or intermetallic compound of V, Cr, Fe, Co or Ni that is really a metal, or make a real gap far too wide: in one of our tests three times the measured one.", "The onsets share the error of HSE06's gap. In our tests on 44 magnetic insulators of 3d metals, HSE06 missed the measured gap, mostly an edge of absorption, by 0.7 eV on average, and was usually too wide.", "The remaining notes are on the crystal's structure and ground state.", "Without a U, the gap in r²SCAN+rVV10 of a compound with moments on an open d shell can be several times too narrow.", "r²SCAN+rVV10 can choose the wrong magnetic order, or give one to a crystal that really has none."], "caution": "Some of these results are doubtful; see the notes after them.", "structure": {"cell": {"a": 5.506, "b": 5.706, "c": 6.931, "alpha": 67.49, "beta": 66.91, "gamma": 89.94}, "sites": [["Ni", "1a", 0, 0, 0], ["In", "1a", 0.4731, 0.492, 0.0034], ["In", "1a", 0.7101, 0.2314, 0.5074], ["Se", "1a", 0.0836, 0.6388, 0.271], ["Se", "1a", 0.302, 0.3971, 0.7334], ["Se", "1a", 0.5859, 0.0695, 0.2492], ["Se", "1a", 0.8863, 0.8656, 0.7539]], "relaxed_in": "r²SCAN+rVV10", "starting_structure": "a calculated one from the Open Quantum Materials Database"}, "values": {"refractive_index_at_long_wavelengths": 2.72, "electronic_permittivity": 7.39, "refractive_index_at_589_nm": 3.17, "refractive_index_at_589_nm_by_polarisation": {"at 36° from b": 3.1, "at 54° from c": 3.16, "at 21° from a": 3.25}, "birefringence_at_long_wavelengths": 0.173, "birefringence_at_589_nm": 0.152, "abbe_number": null, "onset_of_direct_absorption_at_1_per_μm_eV": 1.83, "onset_above_band_gap_eV": 0.14, "onset_of_direct_absorption_at_10_per_μm_eV": 2.34, "direct_absorption_at_589_nm_per_μm": 4.3, "efficiency_of_an_ideal_solar_cell_0.5_μm_thick_by_direct_absorption_percent": 23.7}, "ground_state": {"method": "r²SCAN+rVV10", "program": "dft", "energy_above_hull_meV_per_atom": 51, "magnetic_order": "antiferromagnetic"}, "notes_on_the_results": {"notes": ["Every transition is moved up by 1.20 eV, which makes the least direct gap 1.82 eV, as in HSE06. The band gap in HSE06 is 1.69 eV, and without phonons nothing is absorbed between the two.", "The transition across r²SCAN+rVV10's least direct gap is weak: its Kane energy 2|p|²/m is 0.24 eV, as a mean over polarisations. The first transition at that point whose mean Kane energy is 1 eV or more lies 1.23 eV higher.", "Some polarisation reaches 1 per μm at 1.82 eV, and at 2.10 eV all of them do, a spread of 0.28 eV. The first polarisation lies at 40° from b and the last at 32° from c, 88° apart.", "Up to 9 eV, the mean ε₂, smoothed by 0.1 eV, has peaks of 5.7 at 2.7 eV and 9.0 at 6.7 eV.", "Light of 589 nm lies above the direct gap, so the index there is the real part of a complex one, which we haven't tested and which can change fast with the wavelength. The mean index rises by 0.1463 from 656 to 486 nm, for an Abbe number of 14.8, which doesn't count, since the crystal absorbs at or near those wavelengths.", "Sunlight (AM1.5G) offers 22.8 mA/cm² above the band gap of 1.69 eV, of which a film 500 nm thick on a mirror, with no reflection at its front, absorbs 18.6 by direct transitions. With only the radiative loss of a perfect absorber with that gap, a film's efficiency would be 23.7%. That is as uncertain as the absorption near the edge.", "The shift exceeds the gap that it corrects, so the strength of the absorption near the edge is uncertain. Where that absorption is strong, the index is uncertain too, even at long wavelengths. In a magnet one shift for all transitions is crude, and those within an ion's own shell, which colour many such crystals, are missing.", "The remaining notes are on the crystal's structure and ground state.", "The crystal's relaxation began in space group I-4 with 7 atoms in the primitive cell, and didn't keep that symmetry."]}, "run_times": {"this_property": ["HSE06 single point with band energies (14 atoms, 24 k-points, bands at 7 k-points, spin-polarised): 1.8 min on 16 vCPUs (AMD EPYC).", "r²SCAN+rVV10 single point with independent-particle optics (14 atoms, 126 k-points, 184 bands, k·p interpolation between the k-points, spin-polarised): 2.9 min on 16 vCPUs (AMD EPYC).", "r²SCAN+rVV10 single point with independent-particle optics (14 atoms, 126 k-points, 1 k-point for the optics, 32 empty bands, spin-polarised): 3.5 min on 16 vCPUs (AMD EPYC).", "Together these used 2.2 vCPU-hours."]}}